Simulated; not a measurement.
{"material": "amorphous B₅₂Si₂₂Al₁₆Zn₁₀ oxide", "family": "silicate glasses and oxynitrides", "design": {"base": "B", "second": "Si", "second_percent": 22, "third": "Al", "third_percent": 16, "fourth": "Zn", "fourth_percent": 10, "nitrogen": 0}, "nominal_atomic_percent": {"Al": 6.25, "B": 20.31, "O": 60.94, "Si": 8.59, "Zn": 3.91}, "method": "One cell of this glass, which learned potentials quenched from the melt and DFT then relaxed. One cell's values scatter about the glass's. Springs kept the hot anions from pairing. So fast a quench leaves more disorder than a real glass has, and the composition may really crystallise or unmix. VASP then calculated the cells in r²SCAN+rVV10 at one k-point, without spin. A cell counts as relaxed if no force is over 0.15 eV/Å. A learned potential proposes how the ions follow a strain or a field, and directions in which it slides are pinned. That can leave one cell's modulus a fifth too high. The moduli are Voigt's averages, an upper bound. Neighbours are counted within 1.32 times the cation's usual distance to its three nearest anions, and their means are over the cations. The mean bond length averages each kind of bond's median. The formation energy is from the elements' crystals and molecules, whose runs had their own cutoff and k-meshes, with no correction. The electrons' responses are plain r²SCAN's. The spectrum is of independent electrons on a finer mesh, with the empty bands raised by HSE06's shift. Tauc's line is fitted where α is 30,000 to 200,000 per cm, and no gap is given where it ends well below the cells' lowest transitions. The index is at 633 nm, from ε∞ in a finite field, with that spectrum's dispersion.", "check_against_measurements": {"summary": "Against measurements on dense films and bulk glasses of oxides and oxynitrides, this method's mean error, and its root-mean-square error in a change, were: density 1% low and 5% (45 cases); Young's modulus 18% low and 21% (29 cases); index 1% high and 3% (34 cases); dielectric constant κ 3% low and 37% (76 cases); Tauc gap 13% low and 23% (31 cases, and 1 with no value). Over amorphous materials of all sorts, they were 1% high and 2% for 50 bond lengths, and 1% high and 13% for 53 coordination numbers. No formation energy or thermal conductivity was compared.", "properties": {"density": {"bar": "met", "least_change_taken_as_resolved": "12%"}, "Young's modulus": {"bar": "missed, with an error in a change of 21% (23% among films), against a bar of 11% and 64% for predicting no change", "least_change_taken_as_resolved": "26%"}, "refractive index": {"bar": "missed, with an error in a change of 4.1% among films, against a bar of 3.5% and 19% for predicting no change", "least_change_taken_as_resolved": "7%"}, "dielectric constant κ": {"bar": "missed, with an error in a change of 37% (45% among films), against a bar of 15% and 90% for predicting no change", "least_change_taken_as_resolved": "57%"}, "Tauc gap": {"bar": "missed, with an error in a change of 23%, against a bar of 9% and 39% for predicting no change", "least_change_taken_as_resolved": "26%"}, "mean bond length": {"bar": "missed, with an error in a change of 2.7% among films, against a bar of 2% and 22% for predicting no change", "least_change_taken_as_resolved": "4%"}, "mean coordination number": {"bar": "missed, with an error in a change of 13% (15% among films), against a bar of 10% and 69% for predicting no change", "least_change_taken_as_resolved": "17%"}}}, "atoms_in_the_cell": {"Al": 6, "B": 20, "O": 59, "Si": 8, "Zn": 4}, "density_g_per_cm3": 2.403, "youngs_modulus_gpa": 47.901, "mean_coordination": 3.605, "mean_bond_length_angstrom": 1.597, "formation_energy_ev_per_atom": -2.62, "static_dielectric_constant": 4.632, "refractive_index": 1.525, "tauc_gap_ev": 6.031, "bulk_modulus_gpa": 23.124, "shear_modulus_gpa": 20.741, "electronic_dielectric_constant": 2.296, "hse06_gap_between_levels_at_gamma_ev": 5.657, "failures": [], "structure_from_the_learned_potential": {"cubic_cell_side_angstrom": 10.757, "positions_angstrom": {"Al": [[0.77, 4.397, 7.061], [4.895, 2.466, 9.989], [4.277, 4.206, 7.853], [2.466, 4.009, 2.001], [9.33, 9.84, 7.663], [9.547, 4.001, 10.495]], "B": [[6.381, 6.428, 4.519], [8.0, 7.33, 7.056], [0.281, 6.292, 4.863], [2.673, 4.503, 10.101], [6.072, 6.396, 8.217], [9.565, 5.934, 8.171], [3.763, 6.519, 9.272], [4.704, 7.948, 3.453], [5.484, 3.78, 1.684], [1.682, 2.132, 4.04], [10.341, 1.343, 10.429], [4.203, 0.402, 0.851], [8.788, 6.318, 3.627], [9.372, 6.756, 10.412], [6.052, 0.453, 5.747], [0.309, 9.804, 10.018], [5.775, 4.252, 5.577], [0.464, 8.694, 1.615], [6.912, 4.315, 9.106], [9.008, 7.853, 1.698]], "O": [[1.796, 2.613, 2.822], [4.577, 9.227, 3.082], [5.632, 0.172, 6.996], [2.53, 4.181, 7.095], [10.491, 2.608, 10.047], [5.553, 5.506, 5.107], [4.645, 6.044, 8.204], [7.74, 6.333, 4.685], [1.776, 5.445, 2.679], [8.694, 3.343, 1.159], [0.796, 2.559, 6.808], [1.501, 6.891, 4.802], [2.918, 9.681, 8.951], [0.095, 5.14, 5.637], [3.208, 1.716, 7.722], [8.949, 4.814, 3.408], [5.825, 3.612, 8.677], [9.291, 2.616, 5.716], [8.655, 8.436, 6.832], [4.717, 0.808, 2.055], [0.723, 9.05, 0.34], [4.153, 7.571, 9.971], [8.704, 6.043, 7.085], [10.01, 6.81, 4.172], [9.176, 0.83, 0.263], [0.63, 0.451, 10.142], [7.065, 3.672, 5.45], [8.375, 6.988, 2.464], [2.677, 2.318, 5.017], [1.922, 4.095, 0.332], [10.448, 4.91, 8.305], [5.89, 3.039, 0.577], [6.514, 4.284, 2.479], [6.114, 1.2, 9.526], [0.546, 1.422, 4.466], [3.67, 7.091, 3.37], [8.018, 2.341, 3.413], [5.318, 0.349, 4.613], [4.211, 4.047, 1.946], [10.449, 9.388, 8.94], [9.809, 5.634, 0.23], [8.872, 7.833, 0.339], [8.064, 3.715, 9.469], [6.84, 5.705, 9.097], [1.373, 8.074, 2.378], [6.612, 7.22, 7.306], [5.928, 7.525, 3.897], [2.649, 5.798, 9.543], [4.853, 3.621, 6.296], [4.261, 9.846, 0.499], [3.626, 3.7, 9.481], [7.96, 10.627, 8.365], [5.643, 9.43, 9.067], [7.352, 0.93, 5.618], [9.88, 8.908, 2.139], [3.693, 1.341, 10.721], [10.178, 0.212, 6.6], [7.037, 10.344, 2.626], [9.381, 6.922, 9.055]], "Si": [[6.382, 10.736, 8.453], [8.05, 3.761, 2.551], [7.848, 2.295, 5.007], [4.185, 9.198, 9.759], [2.083, 6.883, 3.259], [2.523, 2.553, 6.591], [10.551, 1.554, 5.891], [5.518, 10.549, 3.074]], "Zn": [[8.857, 4.805, 5.515], [7.597, 2.027, 10.632], [8.606, 10.516, 1.719], [2.459, 0.729, 9.211]]}}, "structure_relaxed_by_dft": {"cubic_cell_side_angstrom": 10.772, "positions_angstrom": {"Al": [[0.77, 4.402, 7.079], [4.91, 2.478, 9.998], [4.278, 4.219, 7.866], [2.471, 4.002, 2.002], [9.339, 9.852, 7.665], [9.553, 4.005, 10.52]], "B": [[6.389, 6.442, 4.521], [8.009, 7.344, 7.043], [0.296, 6.301, 4.864], [2.678, 4.503, 10.12], [6.077, 6.402, 8.214], [9.577, 5.954, 8.176], [3.77, 6.528, 9.291], [4.707, 7.964, 3.445], [5.492, 3.785, 1.687], [1.681, 2.136, 4.044], [10.357, 1.341, 10.438], [4.225, 0.41, 0.858], [8.798, 6.327, 3.641], [9.364, 6.772, 10.419], [6.069, 0.457, 5.765], [0.309, 9.813, 10.013], [5.772, 4.261, 5.583], [0.46, 8.696, 1.605], [6.925, 4.318, 9.11], [9.01, 7.86, 1.7]], "O": [[1.813, 2.601, 2.818], [4.583, 9.257, 3.107], [5.639, 0.168, 7.012], [2.532, 4.182, 7.119], [10.493, 2.612, 10.059], [5.558, 5.515, 5.106], [4.649, 6.053, 8.215], [7.747, 6.343, 4.7], [1.783, 5.439, 2.679], [8.707, 3.344, 1.17], [0.793, 2.567, 6.822], [1.517, 6.903, 4.789], [2.925, 9.692, 8.987], [0.125, 5.148, 5.648], [3.21, 1.717, 7.741], [8.96, 4.814, 3.425], [5.832, 3.62, 8.68], [9.299, 2.637, 5.746], [8.659, 8.457, 6.828], [4.744, 0.817, 2.061], [0.703, 9.068, 0.333], [4.17, 7.577, 9.989], [8.727, 6.061, 7.079], [10.023, 6.812, 4.187], [9.193, 0.821, 0.266], [0.634, 0.452, 10.137], [7.06, 3.673, 5.463], [8.387, 6.987, 2.468], [2.67, 2.326, 5.032], [1.921, 4.09, 0.332], [10.464, 4.93, 8.314], [5.904, 3.062, 0.566], [6.525, 4.262, 2.502], [6.12, 1.206, 9.533], [0.531, 1.45, 4.478], [3.674, 7.108, 3.338], [8.041, 2.339, 3.438], [5.349, 0.368, 4.62], [4.215, 4.054, 1.939], [10.468, 9.402, 8.928], [9.8, 5.644, 0.221], [8.865, 7.848, 0.34], [8.075, 3.719, 9.488], [6.85, 5.711, 9.095], [1.368, 8.066, 2.36], [6.62, 7.221, 7.297], [5.934, 7.536, 3.889], [2.655, 5.806, 9.566], [4.846, 3.637, 6.309], [4.284, 9.864, 0.507], [3.637, 3.706, 9.494], [7.972, 10.635, 8.38], [5.657, 9.44, 9.09], [7.372, 0.937, 5.653], [9.888, 8.914, 2.143], [3.713, 1.352, 10.74], [10.176, 0.22, 6.607], [7.055, 10.352, 2.625], [9.369, 6.941, 9.062]], "Si": [[6.393, 10.746, 8.47], [8.07, 3.753, 2.569], [7.856, 2.302, 5.033], [4.201, 9.205, 9.785], [2.089, 6.885, 3.242], [2.522, 2.554, 6.608], [10.556, 1.565, 5.907], [5.537, 10.569, 3.085]], "Zn": [[8.884, 4.808, 5.53], [7.614, 2.022, 10.637], [8.632, 10.533, 1.732], [2.472, 0.734, 9.244]]}}, "run_times": ["melt and quench on the learned potential PET-MAD-S 1.6 (with VASP's single points, to correct its pressure), 6 runs (97 to 102 atoms): 3,743 to 3,987 s each on 4 vCPUs (Intel Xeon).", "r²SCAN+rVV10 relaxation in VASP, 6 runs (97 to 102 atoms): 630 to 1,881 s each on 16 vCPUs (AMD EPYC, Intel Xeon).", "r²SCAN response to a field in VASP, 4 runs (97 to 102 atoms): 660 to 1,943 s each on 16 vCPUs (AMD EPYC, Intel Xeon).", "r²SCAN+rVV10 force constants in VASP, 4 runs (97 to 102 atoms): 1,220 to 1,650 s each on 16 vCPUs (AMD EPYC, Intel Xeon).", "r²SCAN+rVV10 elastic constants in VASP, 6 runs (97 to 102 atoms): 1,466 to 2,540 s each on 16 vCPUs (AMD EPYC, Intel Xeon).", "HSE06 levels in VASP, 4 runs (97 to 102 atoms): 102 to 390 s each on 16 vCPUs (AMD EPYC, Intel Xeon).", "r²SCAN optical spectrum in VASP, 4 runs (97 to 102 atoms): 314 to 499 s each on 16 vCPUs (AMD EPYC, Intel Xeon).", "r²SCAN response to a field in VASP (again, by damped steps, as the Born charges had missed their sum rule) (100 atoms): 2,029 s on 16 vCPUs (AMD EPYC)."]}